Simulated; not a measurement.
{"formula": "Al4TiO8", "space_group": "C2/m", "property": "surface energy and band edges", "of": {"face": "(7 1 -1)", "termination": "Al4TiO8, with Al4TiO8 at 1.35 Å beneath it as cut"}, "method": {"name": "r²SCAN on a slab, with HSE06 for the band edges that are marked so", "program": "dft", "known_error": "In our tests on ten faces, ionisation energies were on average 0.4 eV off in HSE06 and 0.8 in r²SCAN, and up to 1.1 and 1.7 too low (MgO), and seven faces' affinities 0.3 and 0.4 eV off on average, and up to 0.9 and 1.2; the surface energy is untested."}, "notes": ["The cut parts groups that share a corner in the crystal, and leaves the bridging O on only one of them. Such a face may bond again in a way that wasn't found, and lie much lower.", "The band edges are the crystal's own, and leave out the face's states in the gap.", "The cut breaks 12.3 Al–O (1.75 to 2.00 Å) and 4.1 Ti–O (1.93 to 1.97 Å) bonds per nm², for the two new faces together.", "The slab is bare and stoichiometric. A learned potential (PET-OMat) chose its cut and starting positions, from which r²SCAN relaxed it, with its middle held. A reconstruction may have been missed.", "The remaining notes are on the crystal's structure and ground state.", "The gap in r²SCAN is typically 20 to 30% too narrow, by our tests."], "values": {"surface_energy_J_per_m2": 1.79, "ionisation_energy_eV": 7.95, "electron_affinity_eV": 5.05, "ionisation_energy_hse06_eV": 8.76, "electron_affinity_hse06_eV": 4.58, "gap_at_face_eV": 1.9, "filled_surface_states_above_valence_top_eV": 1.01, "tensile_surface_stress_averaged_over_directions_N_per_m": -1.7, "outer_atoms_move_out_from_slab_middle_A": {"O": {"least": -0.12, "greatest": 0.57}, "Al": {"least": -0.65, "greatest": -0.05}, "Ti": -0.24}}, "structure": {"cell": {"a": 11.724, "b": 2.935, "c": 9.248, "beta": 123.82}, "sites": [["Al", "4i", 0.238, 0, 0.6323], ["Al", "4i", 0.4631, 0, 0.2892], ["Ti", "2a", 0, 0, 0], ["O", "4i", 0.1047, 0, 0.6846], ["O", "4i", 0.1702, 0, 0.2259], ["O", "4i", 0.3564, 0, 0.5435], ["O", "4i", 0.439, 0, 0.0834]], "relaxed_in": "r²SCAN", "starting_structure": "a calculated one, made by putting other elements into a structure from the Materials Project or the Crystallography Open Database and relaxing it with the learned potential PET-OMat", "slab": {"atoms": 156, "thickness_A": 16.2, "surface_cell": {"a": 9.7, "b": 10.65, "gamma": 70.9}}}, "ground_state": {"method": "r²SCAN", "program": "dft", "energy_above_hull_meV_per_atom": 21, "magnetic_order": "none"}, "notes_on_the_results": {"notes": ["Another cut of this face gives 1.86 J/m²."]}, "run_times": {"this_property": ["The learned potential PET-OMat, first guess at the structure, which DFT may not use (13 atoms): 16 s on 4 vCPUs (Intel Xeon).", "The learned potential PET-OMat, screening and relaxations of candidate slabs, 3 runs (at most 128 atoms): from 70 s (1 face) to 6.3 min (14 faces) on 16 vCPUs (Intel Xeon), summing to 9.1 min.", "r²SCAN relaxation in a fixed cell, 8 runs (cell with vacuum): from 10 s (26 atoms, 18 k-points, 5 steps) to 1.9 min (156 atoms, 4 k-points, 7 steps) on 16 vCPUs (AMD EPYC), summing to 5.8 min.", "r²SCAN single point, 7 runs: from 9 s (13 atoms, 105 k-points) to 25 s (26 atoms, 28 k-points, cell with vacuum) on 4 vCPUs (AMD EPYC), summing to 1.8 min.", "r²SCAN single point, 8 runs (cell with vacuum): from 12 s (39 atoms, 21 k-points) to 65 s (156 atoms, 6 k-points) on 16 vCPUs (AMD EPYC), summing to 4.3 min.", "r²SCAN single point with band energies, 4 runs (cell with vacuum): from 16 s (39 atoms, 28 k-points, bands at 44 k-points) to 2.2 min (156 atoms, 6 k-points, bands at 14 k-points) on 16 vCPUs (AMD EPYC), summing to 4.8 min.", "r²SCAN single point with band energies, 2 runs (13 atoms, bands at 1 k-point): 6 s (54 k-points) and 10 s (108 k-points) on 4 vCPUs (AMD EPYC).", "HSE06 single point with band energies (13 atoms, 108 k-points, bands at 3 k-points): 19 s on 16 vCPUs (AMD EPYC).", "HSE06 single point, 2 runs (26 atoms, 10 k-points, cell with vacuum): 82 s to 1.7 min each on 16 vCPUs (AMD EPYC).", "HSE06 single point, 2 runs (104 atoms, 4 k-points, cell with vacuum): 26 to 37 min each on 32 vCPUs (AMD EPYC).", "Together these used 41 vCPU-hours.", "These runs were for 4 cuts of its faces together."]}}